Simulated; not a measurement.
{"formula": "Mg3Ir4Sn", "space_group": "Pmmm", "property": "Mössbauer parameters", "of": {"nucleus": "193Ir"}, "method": {"name": "r²SCAN", "program": "dft", "known_error": "These runs use's own PAW data, which differ from the ground state's."}, "notes": ["Spin–orbit coupling is left out, which can move the gradients at and beside Ir and Sn. In our tests it moved some heavy elements' by next to nothing, and Bi's in Bi₂Se₃ by over half.", "Where the asymmetry is near 1, the signs and Vzz's axis say little."], "caution": "Some of these results are doubtful; see the notes after them.", "values": {"sites": {"Ir1": {"isomer_shift_mm_per_s": -0.42, "quadrupole_splitting_mm_per_s": -0.24, "Vzz_1e21_V_per_m2": -1.54, "asymmetry": 0.39, "Vzz_axis": "along c"}, "Ir2": {"isomer_shift_mm_per_s": -1.02, "quadrupole_splitting_mm_per_s": 1.38, "Vzz_1e21_V_per_m2": 8.05, "asymmetry": 0.85, "Vzz_axis": "along a"}, "Ir3": {"isomer_shift_mm_per_s": -0.65, "quadrupole_splitting_mm_per_s": -0.57, "Vzz_1e21_V_per_m2": -3.72, "asymmetry": 0.08, "Vzz_axis": "along b"}}, "mean_isomer_shift_mm_per_s": -0.68}, "structure": {"cell": {"a": 3.139, "b": 4.413, "c": 8.806}, "sites": [["Mg", "1a", 0, 0, 0], ["Mg", "2r", 0, 0.5, 0.2424], ["Ir", "1f", 0.5, 0.5, 0], ["Ir", "1h", 0.5, 0.5, 0.5], ["Ir", "2s", 0.5, 0, 0.251], ["Sn", "1c", 0, 0, 0.5]], "relaxed_in": "r²SCAN", "starting_structure": "a calculated one from the Alexandria database"}, "ground_state": {"method": "r²SCAN", "program": "dft", "energy_above_hull_meV_per_atom": 49, "magnetic_order": "none"}, "notes_on_the_results": {"notes": ["The parameters are for atoms at rest. Velocities are for the γ ray of 73 keV. The splitting has the sign of eQVzz, for the ground level's tabulated quadrupole moment Q of +751 mb (Stone, IAEA, INDC(NDS)-0833, 2021). A site's number counts its element's sites in the structure's order.", "At Ir1, a coarser mesh of k-points changes the quadrupole splitting by 0.02 mm/s.", "At Ir3, a coarser mesh of k-points changes the quadrupole splitting by 0.03 mm/s.", "By Löwdin's projections in the DFT code, Ir1's d orbitals hold 8.58 electrons, and dxy + dx²−y² − (dxz + dyz)/2 − dz² is +0.01, with z along the axis of Vzz; Ir2's d orbitals hold 8.40 electrons, and dxy + dx²−y² − (dxz + dyz)/2 − dz² is +0.06, with z along the axis of Vzz; Ir3's d orbitals hold 8.47 electrons, and dxy + dx²−y² − (dxz + dyz)/2 − dz² is −0.11, with z along the axis of Vzz. These counts move charge from anions to cations, so they compare only between sites with like neighbours, and to about 0.03 electron. A positive imbalance makes Vzz more positive, but uneven p orbitals, which aren't counted, often outweigh it.", "The isomer shift is against Ir metal, from the density at the nucleus by a straight line that is fitted to the measured shifts of 7 sites. So few sites make the known error itself unsure, and five of them are complex ions, which we calculated in salts of our own choice."]}, "run_times": {"this_property": ["r²SCAN single point with electric field gradients (8 atoms, 3,276 k-points): 2.4 min on 4 vCPUs (Intel Xeon).", "r²SCAN single point with electric field gradients on a coarser k-mesh as a check (8 atoms, 1,400 k-points): 3.2 min on 4 vCPUs (Intel Xeon).", "r²SCAN single point (8 atoms, 704 k-points): 39 s on 4 vCPUs (AMD EPYC).", "Together these used 25 vCPU-minutes."]}}